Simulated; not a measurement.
{"formula": "Cs3RuF7", "space_group": "P4/mbm", "property": "effective masses", "method": {"name": "r²SCAN without spin–orbit coupling or phonons, as the bare bands' conductivity masses, averaged over each edge's carriers at 300 K", "program": "The DFT code and BoltzTraP2 26.3.1"}, "notes": ["A carrier's mass is the harmonic mean over directions.", "The distance to the next band is the least at one k-point, among the states within 0.1 eV of the edge.", "A density-of-states mass is that of one band with both spins which would hold as many carriers.", "The moments are held in their order, which a real crystal may have lost at 300 K. Another order, even of nearly the same energy, can halve or double a heavy mass.", "Values are capped at 50 mₑ. A heavier mass is only rough, and the interpolation's noise can make it far too light.", "The remaining notes are on the crystal's structure and ground state.", "r²SCAN can choose the wrong magnetic order, or give one to a crystal that really has none."], "caution": "Some of these results are doubtful; see the notes after them.", "values": {"electron_mass_mₑ": 24, "electron_masses_by_direction_mₑ": {"in the ab plane": 33, "along c": 16}, "electron_density_of_states_mass_mₑ": 8.3, "effective_density_of_conduction_states_at_300_K_per_cm3": 6e+20, "conduction_bottom_at": "Γ", "distance_to_the_next_conduction_band_of_its_spin_eV": 0.0, "distance_to_the_conduction_bottom_of_the_other_spin_eV": 1.97, "hole_mass_mₑ": "over 50", "hole_masses_by_direction_mₑ": {"in the ab plane": "over 50", "along c": 34}, "hole_density_of_states_mass_mₑ": 19, "effective_density_of_valence_states_at_300_K_per_cm3": 2.1e+21, "valence_top_at": "M", "distance_to_the_next_valence_band_of_its_spin_eV": 0.0, "distance_to_the_valence_top_of_the_other_spin_eV": 0.71}, "structure": {"cell": {"a": 8.484, "c": 6.255}, "sites": [["Cs", "2a", 0, 0, 0], ["Cs", "4h", 0.1892, 0.6892, 0.5], ["Ru", "2d", 0, 0.5, 0], ["F", "2b", 0, 0, 0.5], ["F", "4g", 0.162, 0.662, 0], ["F", "8k", 0.3866, 0.8866, 0.2159]], "relaxed_in": "r²SCAN", "starting_structure": "a calculated one from the Alexandria database"}, "ground_state": {"method": "r²SCAN", "program": "dft", "energy_above_hull_meV_per_atom": 0, "magnetic_order": "ferromagnetic", "kind_of_order_is_decided_in_this_method": false}, "notes_on_the_results": {"notes": ["The valence band comes within 0.02 eV of its top at Γ too.", "Holes, whose edge lies at M: 1000 mₑ in the ab plane and 33.9 along c, with a harmonic mean of 95. Their band comes within 0.02 eV of that edge at Γ, where the gap counts as direct. Their density-of-states mass, that of one band with both spins which would hold as many carriers as all their valleys do, is 18.8 mₑ. Two bands of one spin meet at the edge, to within 5 meV. The other spin's edge lies about 0.71 eV lower.", "The gap of these bands, 0.66 eV, is well under HSE06's, 2.47, so their edges may be other states than the real ones, or have other shapes.", "The interpolation failed our checks on a uniform k-mesh of 175 points, so these masses are from one of 300, with any finer points near the band edges.", "The remaining notes are on the crystal's structure and ground state.", "The magnetic order is undecided, since the lowest states are too close to rank with confidence.", "The gap depends on the order: in r²SCAN and on the same k-points, another state, with opposed spins and no net moment, has a gap that is 0.06 eV wider.", "Without a U, the gap in r²SCAN of a compound with moments on an open d shell can be several times too narrow.", "The ground state leaves out spin–orbit coupling, which is strong on Ru, and can change or remove the moments, and with them the order and any gap."], "on_the_method": {"known_error": "We have no test on magnets or on bands as narrow as its electrons' and holes', whose masses depend strongly on the functional, and whose real carriers often hop as small polarons."}}, "run_times": {"this_property": ["r²SCAN single point with band energies, 9 runs (22 atoms, 150 k-points, spin-polarised): from 15 s (bands at 45 k-points) to 2.0 min (bands at 320 k-points) on 16 vCPUs, summing to 6.7 min.", "BoltzTraP2, band interpolation and Boltzmann transport, 2 runs (22 atoms, 6 bands): 2 s (178 irreducible k-points) and 3 s (37 irreducible k-points) on 4 vCPUs (AMD EPYC).", "Together these used 1.8 vCPU-hours."]}}